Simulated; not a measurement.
{"material": "HfO2 with Bi on 12.5% of the cation sites and compensating vacancies on 3.12% of the O sites, stress-free", "series": ["HfO2 with 4 X on cation sites and 2 anion vacancies, in a cell of 32 formula units, stress-free: the element X changes", "Fluorite oxides with 4 Bi on cation sites and 2 anion vacancies, in a cell of 32 formula units, stress-free: the host changes", "HfO2 with 2n Bi on cation sites and n anion vacancies, in a cell of 32 formula units, stress-free: the number n changes"], "method": "Plane-wave PAW DFT in our DFT code, with static nuclei, in a neutral periodic cell of 32 formula units, Hf28Bi4O62. Structures were searched with the learned potential PET-MAD, which also proposed the steps, and relaxed on r²SCAN+rVV10's forces at the k-point (¼, ¼, ¼). Values in r²SCAN, PBEsol and LDA are each relaxed again in that functional, on its own lattice, and HSE06's are single points on the r²SCAN+rVV10 structures. Energies, gaps and charges are taken on four k-points that include Γ, after a search for lower electronic states, which also tries spin in the main method, and in the others if the gap is narrow. A gap is between the last filled and the first empty level there, a defect's included. The smooth cutoff is centred at 570 eV, or 510 eV in HSE06. The cell's edges are free and its angles held. The polar phase's long axis is a, its polar and spacer layers alternate along b, and its polar axis is c. Space groups are those of the pure oxides. The starting state was tested for a plateau by relaxing its atoms further, towards 0.001 eV/Å, and then its cell if they moved, and any fall of over 0.5 meV per formula unit was kept. The reversed states and any minimum on a route weren't tested so. The cations are in one fixed quasi-random arrangement. Coordinations are Hoppe's effective ones, with their weighted bond lengths. The dopants' and vacancies' sites aren't searched again in the reversed state, so it can differ in energy. Uniform reversal is a climbing elastic band on which the rows of anions along c are held in step, as is the ions' net shift along a and b. The atoms are otherwise free. A barrier is its top over the starting state. That top wasn't tested for a second unstable direction, so a lower way may lie beside it. The polarisation is half the charge that a reversal moves along c, by Berry phases. Those phases, and the images' and the reversed state's energies, are at (¼, ¼, ¼). The steepest slope is the field along c at which the band's own path would run downhill throughout. Nothing is relaxed in a field, so it only estimates the intrinsic coercive field. Real films switch by nuclei and moving walls, at lower fields. The free path holds no atoms, and its barrier depends on the cell's size. It was searched with PET-MAD, on which its way between the saddles rests. The other methods have only the saddle that is highest in the main one.", "known_errors": ["The checks against measurements give mean differences, for r²SCAN+rVV10 unless another method is named. Our marks were set beforehand. A value's is in brackets, and changes between compositions or stresses have to be within 50% of their size, with 80% going the right way.", "The polarisation by the tetragonal route, against spontaneous ones inferred from Y-doped HfO2 films: 12% off on 3 values (mark 20%). This met our marks.", "That polarisation, against √3 times the remanent one of (111) HfO2 films with Ce, Y or Zr: 2.1 times as large on 5 values (mark 20%); the changes are 46% off; 2 of 2 go the right way. This missed our marks. A remanent value counts only the part of a film that is polar and switches.", "The steepest slope of a uniform reversal's energy against its polarisation, on the route where it's least, against the coercive fields along c of (111) HfO2 films with Ce, Y or Zr: 7.7 times as large on 5 values (mark 50%). This missed our marks. Films switch by nuclei and moving walls.", "Barriers have no measured values. Other dopants weren't checked, nor the effects of vacancies or strain.", "VASP's r²SCAN+rVV10 differs by 4% on 22 barriers (of 74 meV per formula unit on average).", "In undoped crystals, on 24 barriers (of 106 meV per formula unit on average), the differences from the RPA are 5% for r²SCAN+rVV10, 7% for r²SCAN, 5% for PBEsol, 9% for LDA and 12% for HSE06.", "The free path is searched twice, the second time harder, and the lower sound one is kept. ", "Our DFT code warns that the Berry phases' mesh is coarse, but 2×2×4 k-points changed 15 polarisations by 0.3% at most.", "Another quasi-random arrangement of the dopants changed 48 uniform barriers by 11% on average, and 37 meV per formula unit at most."], "starting_state": {"r²SCAN+rVV10": {"a_b_c_A": [5.315, 5.073, 5.101], "volume_per_cation_site_A3": 34.38, "by_element": {"Bi": {"coordination": 5.6, "bond_A": 2.285, "bader_charge_e": 1.97}, "Hf": {"coordination": 6.4, "bond_A": 2.121, "bader_charge_e": 2.72}, "O": {"coordination": 3.2, "bond_A": 2.131, "bader_charge_e": -1.36}}, "mean_anion_shifts_from_fluorite_A": {"tetragonal_along_a": 0.382, "polar_along_c": 0.248, "antipolar_along_c": 0.281}}, "gap_eV": {"r²SCAN+rVV10": 2.93, "HSE06": 3.68}}, "uniform_reversal": {"by the tetragonal structure": {"motion": "The threefold oxygens go back through their fluorite sites, and the same layers end polar.", "barrier_meV_per_formula_unit": {"r²SCAN+rVV10": 70.6, "r²SCAN": 72.3, "PBEsol": 62.9, "LDA": 58.9, "HSE06": 68.3}, "polarisation_uC_per_cm2": {"r²SCAN+rVV10": 40.6, "r²SCAN": 38.6, "PBEsol": 41.1, "LDA": 43.5}, "steepest_slope_as_a_field_there_and_back_MV_per_cm": {"r²SCAN+rVV10": [13.0, 12.6], "r²SCAN": [12.3, 12.7], "PBEsol": [12.3, 12.9], "LDA": [11.8, 11.0]}, "reversed_state's_energy_meV_per_formula_unit": {"r²SCAN+rVV10": 35.5, "r²SCAN": 35.1, "PBEsol": 30.1, "LDA": 30.2}, "r²SCAN+rVV10": {"band": "It began as a straight one by the undistorted tetragonal structure, since a band by way of the relaxed tetragonal minimum was higher.", "anions'_mean_travel_against_the_cations_A": 0.477, "effective_charge_of_an_anion_over_that_travel_e": -1.89, "images": {"charge_switched_uC_per_cm2": [0.0, 5.1, 10.7, 17.4, 26.1, 35.8, 43.3, 51.1, 59.5, 66.1, 72.0, 76.9, 81.3], "energy_meV_per_formula_unit": [0.0, 6.4, 21.4, 37.2, 45.3, 47.5, 53.5, 64.3, 70.5, 66.4, 53.9, 41.0, 35.5], "largest_force_left_eV_per_A": 0.05}}, "top": {"r²SCAN+rVV10": {"a_b_c_A": [5.258, 5.109, 5.1], "volume_per_cation_site_A3": 34.25, "by_element": {"Bi": {"coordination": 5.9, "bond_A": 2.295, "bader_charge_e": 1.99}, "Hf": {"coordination": 6.3, "bond_A": 2.124, "bader_charge_e": 2.73}, "O": {"coordination": 3.2, "bond_A": 2.135, "bader_charge_e": -1.36}}, "mean_anion_shifts_from_fluorite_A": {"tetragonal_along_a": 0.302, "polar_along_c": -0.092, "antipolar_along_c": -0.079}}, "gap_eV": {"r²SCAN+rVV10": 2.56, "HSE06": 3.3}}}, "with the layers changing roles": {"motion": "The spacer layers turn polar as the polar ones turn into spacers. Halfway is the Pbcn structure, or the tetragonal one where the antipolar shift vanishes.", "barrier_meV_per_formula_unit": {"r²SCAN+rVV10": 43.9, "r²SCAN": 42.1, "PBEsol": 37.5, "LDA": 36.7, "HSE06": 38.5}, "polarisation_uC_per_cm2": {"r²SCAN+rVV10": 41.5, "r²SCAN": 37.9, "PBEsol": 40.8, "LDA": 44.6}, "steepest_slope_as_a_field_there_and_back_MV_per_cm": {"r²SCAN+rVV10": [12.4, 5.1], "r²SCAN": [10.9, 4.2], "PBEsol": [11.4, 4.5], "LDA": [12.3, 4.7]}, "reversed_state's_energy_meV_per_formula_unit": {"r²SCAN+rVV10": 26.7, "r²SCAN": 28.1, "PBEsol": 23.2, "LDA": 21.7}, "antipolar_shift_near_halfway_A": {"r²SCAN+rVV10": 0.1, "r²SCAN": 0.12, "PBEsol": 0.11, "LDA": 0.08}, "r²SCAN+rVV10": {"anions'_mean_travel_against_the_cations_A": 0.484, "effective_charge_of_an_anion_over_that_travel_e": -1.9, "images": {"charge_switched_uC_per_cm2": [0.0, 0.3, 1.7, 5.0, 10.5, 16.8, 23.1, 28.5, 39.8, 48.3, 54.4, 62.0, 68.4, 73.9, 78.7, 83.0], "energy_meV_per_formula_unit": [0.0, 0.0, 0.8, 5.7, 19.6, 33.9, 41.5, 42.8, 41.9, 43.0, 43.8, 41.4, 39.2, 34.9, 29.7, 26.7], "largest_force_left_eV_per_A": 0.06}}, "top": {"r²SCAN+rVV10": {"a_b_c_A": [5.272, 5.11, 5.108], "volume_per_cation_site_A3": 34.4, "by_element": {"Bi": {"coordination": 6.0, "bond_A": 2.312, "bader_charge_e": 1.99}, "Hf": {"coordination": 6.3, "bond_A": 2.122, "bader_charge_e": 2.73}, "O": {"coordination": 3.2, "bond_A": 2.134, "bader_charge_e": -1.36}}, "mean_anion_shifts_from_fluorite_A": {"tetragonal_along_a": 0.307, "polar_along_c": -0.064, "antipolar_along_c": 0.127}}, "gap_eV": {"r²SCAN+rVV10": 3.19, "HSE06": 3.96}}}, "across the cation planes": {"motion": "The threefold oxygens go on through a plane of cations, by the Pbcm structure. That moves charge the opposite way to the other two routes.", "barrier_meV_per_formula_unit": {"r²SCAN+rVV10": 176.3, "r²SCAN": 192.0, "PBEsol": 172.3, "LDA": 164.8, "HSE06": 209.3}, "polarisation_uC_per_cm2": {"r²SCAN+rVV10": 71.8, "r²SCAN": 73.2, "PBEsol": 71.5, "LDA": 71.0}, "steepest_slope_as_a_field_there_and_back_MV_per_cm": {"r²SCAN+rVV10": [17.7, 15.5], "r²SCAN": [18.9, 16.4], "PBEsol": [18.1, 15.7], "LDA": [18.4, 16.0]}, "reversed_state's_energy_meV_per_formula_unit": {"r²SCAN+rVV10": 32.7, "r²SCAN": 36.5, "PBEsol": 28.8, "LDA": 25.3}, "r²SCAN+rVV10": {"anions'_mean_travel_against_the_cations_A": 0.76, "effective_charge_of_an_anion_over_that_travel_e": -2.09, "images": {"charge_switched_uC_per_cm2": [0.0, 7.6, 18.4, 33.2, 52.5, 74.7, 92.2, 109.1, 123.9, 136.1, 143.6], "energy_meV_per_formula_unit": [0.0, 9.8, 43.9, 99.0, 153.5, 176.2, 161.5, 123.2, 77.1, 32.7], "largest_force_left_eV_per_A": 0.06}}, "top": {"r²SCAN+rVV10": {"a_b_c_A": [5.313, 5.028, 4.998], "volume_per_cation_site_A3": 33.38, "by_element": {"Bi": {"coordination": 5.6, "bond_A": 2.294, "bader_charge_e": 1.96}, "Hf": {"coordination": 6.2, "bond_A": 2.118, "bader_charge_e": 2.71}, "O": {"coordination": 3.1, "bond_A": 2.12, "bader_charge_e": -1.35}}, "mean_anion_shifts_from_fluorite_A": {"tetragonal_along_a": 0.381, "polar_along_c": 0.631, "antipolar_along_c": 0.632}}, "gap_eV": {"r²SCAN+rVV10": 2.86, "HSE06": 3.62}}}}, "easiest_uniform_route": {"r²SCAN+rVV10": "with the layers changing roles", "r²SCAN": "with the layers changing roles", "PBEsol": "with the layers changing roles", "HSE06": "with the layers changing roles"}, "lowest_free_path_found": {"search": "PET-MAD relaxed 14 paths, towards 3 reversed states. The one that was kept, by its r²SCAN+rVV10 top, began as the route with the layers changing roles, taken as a moving front. It has 2 high summits in PET-MAD, of which r²SCAN+rVV10 refined 2.", "barrier_meV_per_formula_unit": {"r²SCAN": 32.3, "PBEsol": 27.2, "LDA": 26.4, "HSE06": 28.9}, "r²SCAN+rVV10": {"barrier_eV_per_cell": 1.06, "barrier_over_the_lowest_uniform_one": 0.75, "rows_of_oxygen_at_the_top": {"under a fifth of the way": 0, "on their way": 7, "over four fifths of the way": 9}}, "top": {"r²SCAN+rVV10": {"a_b_c_A": [5.282, 5.097, 5.117], "volume_per_cation_site_A3": 34.44, "by_element": {"Bi": {"coordination": 5.9, "bond_A": 2.304, "bader_charge_e": 1.98}, "Hf": {"coordination": 6.4, "bond_A": 2.122, "bader_charge_e": 2.73}, "O": {"coordination": 3.2, "bond_A": 2.134, "bader_charge_e": -1.36}}, "mean_anion_shifts_from_fluorite_A": {"tetragonal_along_a": 0.323, "polar_along_c": -0.141, "antipolar_along_c": 0.192}}, "gap_eV": {"r²SCAN+rVV10": 3.04, "HSE06": 3.8}}}, "changes": {"from": "HfO2, stress-free", "the barrier to uniform reversal by the tetragonal structure, in meV per formula unit": {"r²SCAN+rVV10": -15.0, "r²SCAN": -12.3, "PBEsol": -16.9, "LDA": -20.0, "HSE06": -11.9, "methods_agree_on_the_sign": "yes"}, "the barrier to uniform reversal with the layers changing roles, in meV per formula unit": "Not compared, as the two cases' bands pass by different structures halfway.", "the barrier to uniform reversal across the cation planes, in meV per formula unit": {"r²SCAN+rVV10": 8.6, "r²SCAN": 10.0, "PBEsol": 1.8, "LDA": -1.4, "HSE06": 9.2, "methods_agree_on_the_sign": "too close to tell"}, "the barrier on the lowest free path found, in meV per formula unit": {"methods_agree_on_the_sign": "yes", "note": "The two paths lead to different reversed states, by different routes, which the methods can rank differently."}, "the polarisation that reverses by the tetragonal structure, in μC/cm²": {"r²SCAN+rVV10": -13.3, "r²SCAN": -13.6, "PBEsol": -13.3, "LDA": -13.4, "methods_agree_on_the_sign": "yes"}, "the polarisation that reverses across the cation planes, in μC/cm²": {"r²SCAN+rVV10": 3.6, "r²SCAN": 3.9, "PBEsol": 3.8, "LDA": 3.6, "methods_agree_on_the_sign": "yes"}}, "r²SCAN+rVV10_structure_at_the_top_with_the_layers_changing_roles": {"cell_A": [[10.543, 0.0, 0.0], [0.0, 10.22, 0.0], [0.0, 0.0, 10.217]], "fractional_positions": {"Bi": "0.9988 0.9972 0.0222; 0.2411 0.5014 0.2688; 0.5148 0.4989 0.5186; 0.4962 0.7509 0.7691", "Hf": "0.0135 0.0020 0.5213; 0.9766 0.2517 0.2674; 0.9952 0.2651 0.7732; 0.0049 0.5108 0.0078; 0.0075 0.4896 0.5132; 0.9869 0.7483 0.2672; 0.9989 0.7594 0.7690; 0.2324 0.0153 0.2703; 0.2451 0.9879 0.7652; 0.2438 0.2305 0.9923; 0.2660 0.2590 0.5269; 0.2457 0.4952 0.7831; 0.2617 0.7662 0.0308; 0.2646 0.7734 0.5075; 0.4964 0.0093 0.0255; 0.5217 0.9988 0.5288; 0.4930 0.2436 0.2775; 0.4942 0.2581 0.7805; 0.5003 0.5200 0.0158; 0.5033 0.7609 0.2771; 0.7375 0.0075 0.2656; 0.7433 0.9893 0.7766; 0.7491 0.2410 0.0099; 0.7662 0.2567 0.5303; 0.7385 0.5060 0.2703; 0.7446 0.4901 0.7803; 0.7569 0.7432 0.0125; 0.7772 0.7603 0.5214", "O": "0.1447 0.1337 0.1329; 0.0751 0.1139 0.3677; 0.1767 0.1065 0.6155; 0.1144 0.1278 0.8661; 0.0640 0.3799 0.1467; 0.1397 0.3645 0.4067; 0.1096 0.3832 0.6518; 0.1346 0.3709 0.9028; 0.1461 0.6230 0.1065; 0.0998 0.6209 0.3823; 0.2523 0.6253 0.6364; 0.0909 0.6055 0.8514; 0.1090 0.8635 0.1568; 0.1527 0.8871 0.3999; 0.1132 0.8689 0.6444; 0.1468 0.8590 0.8876; 0.3901 0.1648 0.1242; 0.3349 0.1394 0.3784; 0.4312 0.1441 0.6266; 0.3540 0.1214 0.8755; 0.3942 0.3694 0.4005; 0.3560 0.3709 0.6680; 0.3832 0.3718 0.9181; 0.4093 0.6623 0.1272; 0.3515 0.6510 0.3776; 0.3475 0.6185 0.8997; 0.3459 0.9114 0.1418; 0.4092 0.8852 0.4007; 0.3634 0.8920 0.6380; 0.3902 0.8800 0.9006; 0.6336 0.1360 0.1365; 0.5871 0.1052 0.3769; 0.6803 0.1061 0.6249; 0.6008 0.1194 0.8838; 0.5291 0.4003 0.1642; 0.6473 0.3676 0.3981; 0.6207 0.3569 0.6596; 0.6331 0.3726 0.9087; 0.6523 0.6210 0.1272; 0.6007 0.6204 0.3696; 0.6951 0.6139 0.6303; 0.6148 0.6162 0.8852; 0.5911 0.8919 0.1535; 0.6610 0.8683 0.3965; 0.6234 0.8711 0.6458; 0.6369 0.8732 0.9058; 0.8762 0.1278 0.1420; 0.8305 0.1351 0.3860; 0.9310 0.1570 0.6200; 0.8491 0.1332 0.8713; 0.8047 0.3639 0.1535; 0.8926 0.3816 0.3971; 0.8651 0.3939 0.6494; 0.8855 0.3748 0.9024; 0.8977 0.6239 0.1311; 0.8468 0.6329 0.3772; 0.9495 0.6539 0.6097; 0.8560 0.6244 0.8799; 0.8397 0.8640 0.1558; 0.9105 0.8748 0.4015; 0.8677 0.8945 0.6472; 0.8778 0.8654 0.8891"}}, "run_times": ["tighter r²SCAN+rVV10 relaxations of the phases in our DFT code, 15 runs (94 atoms): 73 to 359 s each on 8 vCPUs (AMD EPYC, Intel Xeon).", "one route's r²SCAN+rVV10 relaxations and elastic bands in our DFT code, with starts and steps from PET-MAD, 4 runs (94 atoms): 767 to 2,266 s each on 8 vCPUs (AMD EPYC).", "a search for paths with PET-MAD, and its r²SCAN+rVV10 saddles in our DFT code, 2 runs (94 atoms): 1,088 to 2,901 s each on 16 vCPUs (AMD EPYC 9755, Intel Xeon 6975P-C).", "r²SCAN+rVV10 single points in our DFT code, with a search for lower electronic states and Bader charges (94 atoms): 2,299 s on 16 vCPUs (AMD EPYC 9755).", "the phases, bands and saddle relaxed again in r²SCAN, in our DFT code, with steps from PET-MAD (94 atoms): 5,202 s on 8 vCPUs (AMD EPYC).", "tighter r²SCAN relaxations of the phases in our DFT code (94 atoms): 613 s on 8 vCPUs (Intel Xeon).", "r²SCAN single points in our DFT code, with a search for lower electronic states (94 atoms): 776 s on 16 vCPUs (Intel Xeon).", "the phases, bands and saddle relaxed again in PBEsol, in our DFT code, with steps from PET-MAD (94 atoms): 2,953 s on 8 vCPUs (Intel Xeon).", "tighter PBEsol relaxations of the phases in our DFT code (94 atoms): 464 s on 8 vCPUs (Intel Xeon).", "PBEsol single points in our DFT code, with a search for lower electronic states (94 atoms): 199 s on 16 vCPUs (AMD EPYC 9755).", "the phases, bands and saddle relaxed again in LDA, in our DFT code, with steps from PET-MAD (94 atoms): 2,322 s on 8 vCPUs (AMD EPYC).", "tighter LDA relaxations of the phases in our DFT code (94 atoms): 295 s on 8 vCPUs (AMD EPYC).", "LDA single points in our DFT code, with a search for lower electronic states (94 atoms): 416 s on 16 vCPUs (Intel Xeon).", "HSE06 single points in our DFT code, with a search for lower electronic states (94 atoms): 82 s on one H100.", "r²SCAN+rVV10 single points in our DFT code, with a search for lower electronic states and Berry phases (94 atoms): 1,934 s on 16 vCPUs (Intel Xeon).", "r²SCAN single points in our DFT code, with a search for lower electronic states and Berry phases (94 atoms): 1,117 s on 16 vCPUs (AMD EPYC).", "PBEsol single points in our DFT code, with a search for lower electronic states and Berry phases (94 atoms): 575 s on 16 vCPUs (AMD EPYC).", "LDA single points in our DFT code, with a search for lower electronic states and Berry phases (94 atoms): 333 s on 16 vCPUs (AMD EPYC).", "r²SCAN+rVV10 single points in our DFT code, with a search for lower electronic states, 2 runs (94 atoms): 230 to 338 s each on 16 vCPUs (Intel Xeon, Intel Xeon 6975P-C)."]}